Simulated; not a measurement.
{"formula": "Mo2MnSnN", "space_group": "P4/mmm", "property": "orbital make-up of the electronic states", "method": {"name": "r²SCAN, with Löwdin's projections of the states", "program": "our DFT code", "known_error": "In our tests on 61 crystals, our DFT code and VASP agreed within 0.05 eV on a centre and 1 point on a share nine times in ten, but another choice of orbitals often changes a share by 10 to 60% of itself, and typically moves a centre by 0.1 eV, or by 0.3 for an early metal's d and 0.7 for a metal's p."}, "notes": ["Our DFT code projects the states on free atoms' orbitals, made orthogonal by Löwdin's method, and our own script averages over energy, so counts and shares are approximate.", "A shell's centre is the mean energy of the middle 80% of its filled states, over all its element's atoms, and its marks are the means around their 10% and 90% points. Its count includes its share of the bonds, so a formally empty shell has one too.", "What a shell has below the lowest energy that is counted, as in the 2s bands of N, O and F, is left out, so its count can be short.", "Energies are from the Fermi level, and states are counted down to −12 eV, or −17 for Sn 5s. A shell may have gaps between its marks, so its centre is a mean and needn't be a level. Weight in a distant band can pull a mark far out, and the centre too.", "Densities of states are of both spins, and are converged to about 5%, except beside narrow peaks and in dips. Those at the Fermi level are averaged over about 0.1 eV, so beside a steep edge they take in its tail.", "The rest of the states lies in shells that aren't named, such as most elements' outer s, or in no orbital, as between the atoms. Most metals' empty p shells aren't projected on, so their neighbours' counts and shares take in part of that weight.", "These states are calculated without spin–orbit coupling, which would split Sn 5p.", "The remaining notes are on the crystal's structure and ground state.", "r²SCAN can give a metal moments that are too large, or that the real one lacks, and can choose the wrong order."], "structure": {"cell": {"a": 4.208, "c": 3.961}, "sites": [["Mo", "2e", 0, 0.5, 0.5], ["Mn", "1a", 0, 0, 0], ["Sn", "1c", 0.5, 0.5, 0], ["N", "1b", 0, 0, 0.5]], "relaxed_in": "r²SCAN", "starting_structure": "a calculated one from the Alexandria database"}, "values": {"filled_shells": {"Mo 4d": {"electrons_per_atom": 5.2, "centre_eV": -2.77, "lower_mark_eV": -6.9, "upper_mark_eV": -0.6}, "Mn 3d": {"electrons_per_atom": 5.6, "centre_eV": -3.03, "lower_mark_eV": -5.7, "upper_mark_eV": -1.1}, "Sn 5s": {"electrons_per_atom": 1.3, "centre_eV": -9.02, "lower_mark_eV": -9.9, "upper_mark_eV": -5.7}, "Sn 5p": {"electrons_per_atom": 2.8, "centre_eV": -4.06, "lower_mark_eV": -6.0, "upper_mark_eV": -1.5}, "N 2p": {"electrons_per_atom": 4.1, "centre_eV": -6.48, "lower_mark_eV": -8.0, "upper_mark_eV": -3.5}}, "states_at_the_fermi_level_per_eV_per_atom": 0.53, "mean_states_per_eV_per_atom_in_ranges_from_the_fermi_level": {"−1.5 to 0 eV": 0.7, "−0.3 to 0 eV": 0.51, "0 to 0.3 eV": 0.56, "0 to 1.5 eV": 0.74}, "shares_at_the_fermi_level_percent": {"Mo 4d": 65, "Mn 3d": 17, "Sn 5p": 5, "N 2p": 2, "Sn 5s": 1, "the rest": 9}, "states_at_the_fermi_level_per_eV_per_atom_of_its_element": {"Mo 4d": 0.86, "Mn 3d": 0.46, "Sn 5s": 0.036, "Sn 5p": 0.13, "N 2p": 0.065}}, "ground_state": {"method": "r²SCAN", "program": "our DFT code", "energy_above_hull_meV_per_atom": 128, "magnetic_order": "ferromagnetic"}, "notes_on_the_results": {"notes": ["Within 1.5 eV of the Fermi level the density of states, per eV and atom and averaged over about 0.1 eV, is highest (1.12) at −1.35 eV. It stays above half of that from −2.78 to −0.28 eV, which reaches beyond those 1.5 eV. Within 1.5 eV of the Fermi level it is lowest (0.50) at −0.10 eV."]}, "run_times": {"this_property": ["Our DFT code, r²SCAN single point with density of states (5 atoms, 9×9×9 k-mesh, 4,352-point k-mesh for the density of states, spin-polarised): 11 s on 16 vCPUs (AMD EPYC)."]}}